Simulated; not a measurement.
{"formula": "Ca2Sc2Si2O", "space_group": "I4/mmm", "property": "electric field gradients and quadrupole couplings", "method": {"name": "r²SCAN", "program": "dft", "known_error": "In our tests on 74 crystals, 83 quadrupole couplings of various elements lay typically 10% from the measured ones, and within 25% four times in five, though small ones can be far off."}, "notes": ["The gradients are for atoms at rest. Vzz is the tensor's principal value of largest size. A coupling is the size of eQVzz/h, for the isotope's tabulated quadrupole moment Q (Stone, IAEA, INDC(NDS)-0833, 2021)."], "caution": "Some of these results are doubtful; see the notes after them.", "values": {"sites": {"Ca": {"Vzz_1e21_V_per_m2": 0.21, "asymmetry": 0.0, "isotope": "43Ca", "quadrupole_coupling_size_MHz": 0.207, "highest_NQR_line_MHz": 0.044}, "Sc": {"Vzz_1e21_V_per_m2": -2.39, "asymmetry": 0.56, "Vzz_axis": "at right angles to c (towards a neighbouring O)", "isotope": "45Sc", "quadrupole_coupling_size_MHz": 12.7, "highest_NQR_line_MHz": 2.63}, "Si": {"Vzz_1e21_V_per_m2": -0.57, "asymmetry": 0.0}, "O": {"Vzz_1e21_V_per_m2": 0.58, "asymmetry": 0.0, "isotope": "17O", "quadrupole_coupling_size_MHz": 0.356, "highest_NQR_line_MHz": 0.107}}}, "structure": {"cell": {"a": 4.308, "c": 15.423}, "sites": [["Ca", "4e", 0, 0, 0.1716], ["Sc", "4c", 0, 0.5, 0], ["Si", "4e", 0, 0, 0.3762], ["O", "2a", 0, 0, 0]], "relaxed_in": "r²SCAN", "starting_structure": "a guess, made by putting other elements into a known structure and scaling its cell"}, "ground_state": {"method": "r²SCAN", "program": "dft", "energy_above_hull_meV_per_atom": 0, "magnetic_order": "none"}, "notes_on_the_results": {"notes": ["At Ca, Si and O, a coarser mesh of k-points may change the gradient by up to a quarter, or by 0.04 × 10²¹ V/m² where it is small.", "The remaining notes are on the crystal's structure and ground state.", "The ground state's bands, in r²SCAN, touch or overlap only slightly, and that functional can close a real gap."]}, "run_times": {"this_property": ["r²SCAN single point with electric field gradients (7 atoms, 3,087 k-points): 8 s on 16 vCPUs (AMD EPYC).", "r²SCAN single point with electric field gradients (7 atoms, 1,728 k-points): 17 s on 4 vCPUs (AMD EPYC).", "Together these used 3.3 vCPU-minutes."]}}